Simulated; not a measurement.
{"material": "amorphous Dy₂Zn₂O₅ on GaN", "family": "amorphous insulators on GaN and silicon carbide", "design": {"channel": "GaN", "host": "Zn", "guest": "Dy", "share": 0.5, "nitrogen": 0}, "what": "one periodic stack of amorphous Dy₂Zn₂O₅ and GaN(0001), with two interfaces", "formula": "Dy26Ga120Zn26H18N120O74", "method": "Quenched from the melt with the learned potential PET-MAD, and partly relaxed in r²SCAN (our DFT code) with the channel's inner planes held. The barriers use this stack's line-up, HSE06 edges for the channel, and dielectric-dependent PBE0 edges for the vibrating glass. The channel is two mirrored halves, whose backs are capped with hydrogen and face each other across a gap.", "check_against_measurements": {"summary": "Barriers for holes were compared with 18 photoemission values from three groups, mostly of simple oxides on GaN. A change of insulator within one group's values was 0.63 eV off, against 1.03 eV for predicting no change, but among the metal oxides alone it was hardly better than predicting no change. Barriers for electrons failed the same check (1.6 eV off, no better than no change), and oxynitrides, the interface's own dipole and the other properties are unchecked.", "properties": {"barrier for holes": {"bar": "missed, with an error in a change of 0.63 eV, where 0.5 was allowed and predicting no change gives 1.03", "least_change_taken_as_resolved": "0.65 eV"}}, "failed": {"barrier for electrons": "an error in a change of 1.63 eV, against a bar of 0.50 and 1.60 for predicting no change"}}, "known_limit": "Against 12 measured cases on GaN and SiC, ten of this method's conduction edges were within about 0.8 eV, as often high as low. MgO's was about 3 eV too low, and that of an oxide of Al and Ti 1.5 eV too high. So a change in the barrier for electrons between insulators was no better than predicting none. Where our DFT code holds a lanthanide's 4f shell in the core, it uses pslibrary's PAW files with an added f projector. That projector was set by agreement with VASP, so a repeat in VASP isn't wholly independent.", "caveats": ["The learned potential treated Dy as Y. DFT has Dy with its 4f shell in the core, so the edges leave out any 4f levels.", "By our own rule, a cell is partly crystallised if its cations' strongest Bragg peak is over half a perfect crystal's. Glassy ones have 0.15 to 0.4 of it, and some lie between.", "The hybrid's gaps of these glasses can miss those of real films by about 2 eV either way. Silica's is 9.9 eV against a measured 8.9 (Afanas'ev and Stesmans, 2000), and MgO's barriers on GaN are 2.3 eV for holes and 0.1 for electrons, against a measured 1.2 and 2.8 (Supardan and colleagues, 2019)."], "against_photoemission": "This very pair wasn't compared. In the check's ZnO on GaN, the barrier for holes is 0.71 eV below one group's measured value. This design may miss by another amount.", "quench_ps": 13.8, "partly_crystallised": false, "strongest_bragg_peak_of_the_cations": 0.297, "barriers_ev": {"electrons": 0.221, "holes": 0.987}, "r2scan_gap_at_one_k_point_ev": 2.031, "largest_force_left_ev_angstrom": 0.046, "structure_from_learned_potential": {"lattice_angstrom": [[9.567, 5.524, 0.0], [-9.567, 5.524, 0.0], [0.0, 0.0, 47.503]], "sites_fractional": [["Ga", 0.0012, 0.5049, 0.5901], ["Ga", 0.165, 0.8342, 0.5881], ["Ga", 0.9989, 0.0007, 0.5896], ["Ga", 0.1659, 0.3363, 0.5924], ["Ga", 0.3336, 0.6697, 0.5927], ["Ga", 0.3315, 0.1683, 0.5914], ["Ga", 0.495, 0.4983, 0.5903], ["Ga", 0.6641, 0.8325, 0.5895], ["Ga", 0.5014, 0.0036, 0.5883], ["Ga", 0.6661, 0.3354, 0.5909], ["Ga", 0.8289, 0.6647, 0.5889], ["Ga", 0.8331, 0.1689, 0.5912], ["N", 0.1689, 0.6684, 0.5769], ["N", 0.333, 0.003, 0.5765], ["N", 0.1653, 0.17, 0.5777], ["N", 0.329, 0.5019, 0.5777], ["N", 0.4979, 0.8334, 0.577], ["N", 0.4981, 0.3327, 0.5774], ["N", 0.6632, 0.6656, 0.5765], ["N", 0.8318, 0.0017, 0.5773], ["N", 0.6693, 0.1702, 0.5768], ["N", 0.8333, 0.5009, 0.5766], ["N", 0.9961, 0.833, 0.5764], ["N", 0.9997, 0.3354, 0.5781], ["Ga", 0.1676, 0.6665, 0.5359], ["Ga", 0.3334, 0.0011, 0.5357], ["Ga", 0.1671, 0.1678, 0.5364], ["Ga", 0.3323, 0.5003, 0.5365], ["Ga", 0.499, 0.8325, 0.5359], ["Ga", 0.4998, 0.3331, 0.5363], ["Ga", 0.666, 0.6663, 0.5357], ["Ga", 0.833, 0.0005, 0.536], ["Ga", 0.6677, 0.1677, 0.5359], ["Ga", 0.8333, 0.4997, 0.5358], ["Ga", 0.9993, 0.8332, 0.5355], ["Ga", 0.0003, 0.3334, 0.5365], ["N", 0.0, 0.5, 0.5225], ["N", 0.1667, 0.8333, 0.5225], ["N", 0.0, 0.0, 0.5225], ["N", 0.1667, 0.3333, 0.5225], ["N", 0.3333, 0.6667, 0.5225], ["N", 0.3333, 0.1667, 0.5225], ["N", 0.5, 0.5, 0.5225], ["N", 0.6667, 0.8333, 0.5225], ["N", 0.5, 0.0, 0.5225], ["N", 0.6667, 0.3333, 0.5225], ["N", 0.8333, 0.6667, 0.5225], ["N", 0.8333, 0.1667, 0.5225], ["Ga", 0.0, 0.5, 0.4813], ["Ga", 0.1667, 0.8333, 0.4813], ["Ga", 0.0, 0.0, 0.4813], ["Ga", 0.1667, 0.3333, 0.4813], ["Ga", 0.3333, 0.6667, 0.4813], ["Ga", 0.3333, 0.1667, 0.4813], ["Ga", 0.5, 0.5, 0.4813], ["Ga", 0.6667, 0.8333, 0.4813], ["Ga", 0.5, 0.0, 0.4813], ["Ga", 0.6667, 0.3333, 0.4813], ["Ga", 0.8333, 0.6667, 0.4813], ["Ga", 0.8333, 0.1667, 0.4813], ["N", 0.1667, 0.6667, 0.4678], ["N", 0.3333, 1.0, 0.4678], ["N", 0.1667, 0.1667, 0.4678], ["N", 0.3333, 0.5, 0.4678], ["N", 0.5, 0.8333, 0.4678], ["N", 0.5, 0.3333, 0.4678], ["N", 0.6667, 0.6667, 0.4678], ["N", 0.8333, 1.0, 0.4678], ["N", 0.6667, 0.1667, 0.4678], ["N", 0.8333, 0.5, 0.4678], ["N", 0.0, 0.8333, 0.4678], ["N", 1.0, 0.3333, 0.4678], ["Ga", 0.1667, 0.6667, 0.4266], ["Ga", 0.3333, 1.0, 0.4266], ["Ga", 0.1667, 0.1667, 0.4266], ["Ga", 0.3333, 0.5, 0.4266], ["Ga", 0.5, 0.8333, 0.4266], ["Ga", 0.5, 0.3333, 0.4266], ["Ga", 0.6667, 0.6667, 0.4266], ["Ga", 0.8333, 1.0, 0.4266], ["Ga", 0.6667, 0.1667, 0.4266], ["Ga", 0.8333, 0.5, 0.4266], ["Ga", 0.0, 0.8333, 0.4266], ["Ga", 1.0, 0.3333, 0.4266], ["N", 0.0, 0.5, 0.4132], ["N", 0.1667, 0.8333, 0.4132], ["N", 0.0, 0.0, 0.4132], ["N", 0.1667, 0.3333, 0.4132], ["N", 0.3333, 0.6667, 0.4132], ["N", 0.3333, 0.1667, 0.4132], ["N", 0.5, 0.5, 0.4132], ["N", 0.6667, 0.8333, 0.4132], ["N", 0.5, 0.0, 0.4132], ["N", 0.6667, 0.3333, 0.4132], ["N", 0.8333, 0.6667, 0.4132], ["N", 0.8333, 0.1667, 0.4132], ["Ga", 0.0, 0.5, 0.372], ["Ga", 0.1667, 0.8333, 0.372], ["Ga", 0.0, 0.0, 0.372], ["Ga", 0.1667, 0.3333, 0.372], ["Ga", 0.3333, 0.6667, 0.372], ["Ga", 0.3333, 0.1667, 0.372], ["Ga", 0.5, 0.5, 0.372], ["Ga", 0.6667, 0.8333, 0.372], ["Ga", 0.5, 0.0, 0.372], ["Ga", 0.6667, 0.3333, 0.372], ["Ga", 0.8333, 0.6667, 0.372], ["Ga", 0.8333, 0.1667, 0.372], ["N", 0.1667, 0.6667, 0.3585], ["N", 0.3333, 1.0, 0.3585], ["N", 0.1667, 0.1667, 0.3585], ["N", 0.3333, 0.5, 0.3585], ["N", 0.5, 0.8333, 0.3585], ["N", 0.5, 0.3333, 0.3585], ["N", 0.6667, 0.6667, 0.3585], ["N", 0.8333, 1.0, 0.3585], ["N", 0.6667, 0.1667, 0.3585], ["N", 0.8333, 0.5, 0.3585], ["N", 0.0, 0.8333, 0.3585], ["N", 1.0, 0.3333, 0.3585], ["H", 0.3333, 1.0, 0.337], ["H", 0.1667, 0.1667, 0.337], ["H", 0.3333, 0.5, 0.337], ["H", 0.5, 0.8333, 0.337], ["H", 0.6667, 0.6667, 0.337], ["H", 0.6667, 0.1667, 0.337], ["H", 0.8333, 0.5, 0.337], ["H", 0.0, 0.8333, 0.337], ["H", 1.0, 0.3333, 0.337], ["Ga", 0.0081, 0.5145, 0.9988], ["Ga", 0.1695, 0.8416, 0.9994], ["Ga", 0.995, 0.9952, 0.9964], ["Ga", 0.1737, 0.33, 0.9974], ["Ga", 0.3355, 0.667, 0.0009], ["Ga", 0.3361, 0.1711, 0.0085], ["Ga", 0.5038, 0.5082, 0.9994], ["Ga", 0.6669, 0.8417, 0.0004], ["Ga", 0.5045, 0.0055, 0.0002], ["Ga", 0.6773, 0.3371, 0.999], ["Ga", 0.8332, 0.6673, 0.999], ["Ga", 0.842, 0.1745, 0.998], ["N", 0.1734, 0.6768, 0.0136], ["N", 0.3375, 0.0045, 0.0146], ["N", 0.163, 0.1612, 0.0136], ["N", 0.3346, 0.4988, 0.0134], ["N", 0.4986, 0.8364, 0.0143], ["N", 0.5063, 0.3391, 0.0125], ["N", 0.6684, 0.6726, 0.0134], ["N", 0.8389, 0.007, 0.0127], ["N", 0.6729, 0.1704, 0.0133], ["N", 0.8368, 0.5038, 0.0138], ["N", 0.0005, 0.8351, 0.0127], ["N", 0.0107, 0.3425, 0.0112], ["Ga", 0.1672, 0.6677, 0.0545], ["Ga", 0.3336, 0.9979, 0.0557], ["Ga", 0.163, 0.1655, 0.0551], ["Ga", 0.3331, 0.4994, 0.0543], ["Ga", 0.4999, 0.8334, 0.0548], ["Ga", 0.5037, 0.3367, 0.0551], ["Ga", 0.6676, 0.668, 0.0543], ["Ga", 0.8346, 0.0014, 0.0539], ["Ga", 0.6681, 0.1672, 0.0542], ["Ga", 0.8344, 0.5011, 0.0544], ["Ga", 0.9998, 0.8338, 0.0538], ["Ga", 0.0016, 0.335, 0.0532], ["N", 0.0, 0.5, 0.0681], ["N", 0.1667, 0.8333, 0.0681], ["N", 0.0, 0.0, 0.0681], ["N", 0.1667, 0.3333, 0.0681], ["N", 0.3333, 0.6667, 0.0681], ["N", 0.3333, 0.1667, 0.0681], ["N", 0.5, 0.5, 0.0681], ["N", 0.6667, 0.8333, 0.0681], ["N", 0.5, 0.0, 0.0681], ["N", 0.6667, 0.3333, 0.0681], ["N", 0.8333, 0.6667, 0.0681], ["N", 0.8333, 0.1667, 0.0681], ["Ga", 0.0, 0.5, 0.1093], ["Ga", 0.1667, 0.8333, 0.1093], ["Ga", 0.0, 0.0, 0.1093], ["Ga", 0.1667, 0.3333, 0.1093], ["Ga", 0.3333, 0.6667, 0.1093], ["Ga", 0.3333, 0.1667, 0.1093], ["Ga", 0.5, 0.5, 0.1093], ["Ga", 0.6667, 0.8333, 0.1093], ["Ga", 0.5, 0.0, 0.1093], ["Ga", 0.6667, 0.3333, 0.1093], ["Ga", 0.8333, 0.6667, 0.1093], ["Ga", 0.8333, 0.1667, 0.1093], ["N", 0.1667, 0.6667, 0.1228], ["N", 0.3333, 1.0, 0.1228], ["N", 0.1667, 0.1667, 0.1228], ["N", 0.3333, 0.5, 0.1228], ["N", 0.5, 0.8333, 0.1228], ["N", 0.5, 0.3333, 0.1228], ["N", 0.6667, 0.6667, 0.1228], ["N", 0.8333, 1.0, 0.1228], ["N", 0.6667, 0.1667, 0.1228], ["N", 0.8333, 0.5, 0.1228], ["N", 0.0, 0.8333, 0.1228], ["N", 1.0, 0.3333, 0.1228], ["Ga", 0.1667, 0.6667, 0.164], ["Ga", 0.3333, 1.0, 0.164], ["Ga", 0.1667, 0.1667, 0.164], ["Ga", 0.3333, 0.5, 0.164], ["Ga", 0.5, 0.8333, 0.164], ["Ga", 0.5, 0.3333, 0.164], ["Ga", 0.6667, 0.6667, 0.164], ["Ga", 0.8333, 1.0, 0.164], ["Ga", 0.6667, 0.1667, 0.164], ["Ga", 0.8333, 0.5, 0.164], ["Ga", 0.0, 0.8333, 0.164], ["Ga", 1.0, 0.3333, 0.164], ["N", 0.0, 0.5, 0.1775], ["N", 0.1667, 0.8333, 0.1775], ["N", 0.0, 0.0, 0.1775], ["N", 0.1667, 0.3333, 0.1775], ["N", 0.3333, 0.6667, 0.1775], ["N", 0.3333, 0.1667, 0.1775], ["N", 0.5, 0.5, 0.1775], ["N", 0.6667, 0.8333, 0.1775], ["N", 0.5, 0.0, 0.1775], ["N", 0.6667, 0.3333, 0.1775], ["N", 0.8333, 0.6667, 0.1775], ["N", 0.8333, 0.1667, 0.1775], ["Ga", 0.0, 0.5, 0.2187], ["Ga", 0.1667, 0.8333, 0.2187], ["Ga", 0.0, 0.0, 0.2187], ["Ga", 0.1667, 0.3333, 0.2187], ["Ga", 0.3333, 0.6667, 0.2187], ["Ga", 0.3333, 0.1667, 0.2187], ["Ga", 0.5, 0.5, 0.2187], ["Ga", 0.6667, 0.8333, 0.2187], ["Ga", 0.5, 0.0, 0.2187], ["Ga", 0.6667, 0.3333, 0.2187], ["Ga", 0.8333, 0.6667, 0.2187], ["Ga", 0.8333, 0.1667, 0.2187], ["N", 0.1667, 0.6667, 0.2322], ["N", 0.3333, 1.0, 0.2322], ["N", 0.1667, 0.1667, 0.2322], ["N", 0.3333, 0.5, 0.2322], ["N", 0.5, 0.8333, 0.2322], ["N", 0.5, 0.3333, 0.2322], ["N", 0.6667, 0.6667, 0.2322], ["N", 0.8333, 1.0, 0.2322], ["N", 0.6667, 0.1667, 0.2322], ["N", 0.8333, 0.5, 0.2322], ["N", 0.0, 0.8333, 0.2322], ["N", 1.0, 0.3333, 0.2322], ["H", 0.3333, 1.0, 0.2536], ["H", 0.1667, 0.1667, 0.2536], ["H", 0.3333, 0.5, 0.2536], ["H", 0.5, 0.8333, 0.2536], ["H", 0.6667, 0.6667, 0.2536], ["H", 0.6667, 0.1667, 0.2536], ["H", 0.8333, 0.5, 0.2536], ["H", 0.0, 0.8333, 0.2536], ["H", 1.0, 0.3333, 0.2536], ["O", 0.16, 0.3375, 0.6325], ["O", 0.3068, 0.3288, 0.6852], ["O", 0.6118, 0.4608, 0.8737], ["O", 0.0459, 0.8312, 0.8535], ["O", 0.1016, 0.4244, 0.913], ["Dy", 0.1607, 0.6925, 0.6606], ["O", 0.1812, 0.416, 0.7459], ["O", 0.7785, 0.1935, 0.7249], ["O", 0.1987, 0.6698, 0.7867], ["O", 0.849, 0.196, 0.9594], ["O", 0.3292, 0.6504, 0.9621], ["Dy", 0.2925, 0.8788, 0.8744], ["O", 0.3092, 0.149, 0.6301], ["O", 0.6593, 0.2436, 0.8425], ["Dy", 0.2007, 0.2354, 0.7238], ["O", 0.6662, 0.1454, 0.7899], ["Zn", 0.3686, 0.538, 0.7566], ["Dy", 0.003, 0.3957, 0.7132], ["Dy", 0.8877, 0.3851, 0.9349], ["O", 0.7143, 0.7477, 0.8517], ["Dy", 0.3463, 0.5074, 0.6614], ["O", 0.3368, 0.166, 0.7449], ["O", 0.1948, 0.9646, 0.9038], ["O", 0.5126, 0.5163, 0.9601], ["O", 0.0988, 0.8026, 0.7428], ["O", 0.7669, 0.9174, 0.7935], ["Zn", 0.6363, 0.5676, 0.7134], ["O", 0.0091, 0.5178, 0.6293], ["Dy", 0.1408, 0.0482, 0.8637], ["Zn", 0.8472, 0.922, 0.8374], ["O", 0.5534, 0.3222, 0.7966], ["O", 0.8176, 0.656, 0.6287], ["Zn", 0.9843, 0.8241, 0.644], ["Dy", 0.3339, 0.8227, 0.9397], ["O", 0.3382, 0.8947, 0.6743], ["Zn", 0.8365, 0.5016, 0.6474], ["Zn", 0.7902, 0.2061, 0.8642], ["O", 0.8579, 0.3713, 0.6767], ["O", 0.4836, 0.505, 0.6282], ["Dy", 0.3681, 0.7054, 0.8183], ["O", 0.1672, 0.0418, 0.6966], ["O", 0.0057, 0.9927, 0.9574], ["O", 0.506, 0.4903, 0.7449], ["Zn", 0.5522, 0.3767, 0.9462], ["Zn", 0.5045, 0.5431, 0.8709], ["O", 0.8243, 0.6744, 0.961], ["O", 0.2208, 0.3015, 0.9613], ["O", 0.7369, 0.9277, 0.9094], ["Zn", 0.1029, 0.4929, 0.7717], ["Zn", 0.9643, 0.0368, 0.7873], ["Dy", 0.365, 0.035, 0.7096], ["Dy", 0.156, 0.1571, 0.6585], ["Dy", 0.4656, 0.1055, 0.8157], ["Dy", 0.7695, 0.3887, 0.8059], ["O", 0.4817, 0.9183, 0.8325], ["Zn", 0.9185, 0.6121, 0.7524], ["O", 0.6582, 0.8647, 0.9628], ["O", 0.083, 0.1302, 0.901], ["O", 0.6817, 0.3389, 0.6292], ["Dy", 0.0615, 0.5375, 0.8746], ["O", 0.2518, 0.9473, 0.7954], ["O", 0.1859, 0.7159, 0.9057], ["Dy", 0.6885, 0.7107, 0.7749], ["O", 0.847, 0.646, 0.7872], ["O", 0.7789, 0.5208, 0.7221], ["O", 0.4151, 0.6234, 0.853], ["Dy", 0.31, 0.488, 0.9346], ["O", 0.475, 0.9242, 0.9015], ["O", 0.5064, 0.0142, 0.6272], ["O", 0.9885, 0.326, 0.858], ["Dy", 0.6785, 0.7183, 0.9367], ["Dy", 0.0058, 0.7314, 0.9326], ["Dy", 0.973, 0.8542, 0.7116], ["O", 0.6462, 0.9703, 0.6774], ["O", 0.4927, 0.0086, 0.9619], ["Dy", 0.8259, 0.6465, 0.87], ["O", 0.1994, 0.7014, 0.8442], ["Zn", 0.8189, 0.9888, 0.6459], ["O", 0.5702, 0.6356, 0.6818], ["O", 0.0271, 0.2297, 0.695], ["O", 0.8682, 0.78, 0.9077], ["Zn", 0.6794, 0.0132, 0.814], ["O", 0.3609, 0.1029, 0.856], ["O", 0.0137, 0.562, 0.9616], ["O", 0.872, 0.9431, 0.683], ["O", 0.4224, 0.2613, 0.9193], ["O", 0.69, 0.3447, 0.9602], ["O", 0.9886, 0.9899, 0.629], ["Zn", 0.3296, 0.9976, 0.6422], ["Zn", 0.8347, 0.0863, 0.7014], ["Zn", 0.2794, 0.8326, 0.763], ["O", 0.9072, 0.5426, 0.8377], ["Zn", 0.7138, 0.3346, 0.7112], ["O", 0.0394, 0.0463, 0.7514], ["Dy", 0.0595, 0.7356, 0.815], ["O", 0.9882, 0.7261, 0.6772], ["O", 0.4441, 0.9543, 0.743], ["Dy", 0.6682, 0.0445, 0.935], ["Zn", 0.6346, 0.0876, 0.7519], ["O", 0.1562, 0.8356, 0.6266], ["O", 0.5493, 0.2043, 0.6928], ["Zn", 0.6525, 0.6534, 0.6437], ["O", 0.6584, 0.8273, 0.6288], ["Dy", 0.5889, 0.8368, 0.8748], ["Dy", 0.5541, 0.252, 0.8836], ["Zn", 0.6708, 0.8238, 0.6969], ["Zn", 0.9206, 0.9752, 0.92], ["O", 0.7454, 0.7712, 0.7306], ["Dy", 0.2169, 0.105, 0.9372], ["O", 0.191, 0.8816, 0.9609], ["O", 0.0315, 0.0528, 0.8243], ["Zn", 0.4806, 0.3267, 0.7627], ["O", 0.4758, 0.6731, 0.7822], ["O", 0.4963, 0.63, 0.9076], ["O", 0.7259, 0.2225, 0.9031], ["O", 0.3386, 0.6845, 0.6326], ["O", 0.7546, 0.0247, 0.8511], ["O", 0.9014, 0.5417, 0.9021], ["Dy", 0.6598, 0.1746, 0.6575], ["Zn", 0.1791, 0.0057, 0.7657], ["Zn", 0.5013, 0.8543, 0.6482], ["Zn", 0.9984, 0.3511, 0.6479], ["Zn", 0.0463, 0.2669, 0.8891], ["O", 0.92, 0.4381, 0.7622], ["O", 0.1698, 0.5277, 0.6837], ["O", 0.8403, 0.1684, 0.6313]]}, "structure_after_r2scan": {"lattice_angstrom": [[9.567, 5.524, 0.0], [-9.567, 5.524, 0.0], [0.0, 0.0, 47.503]], "sites_fractional": [["Ga", 0.9992, 0.5011, 0.5906], ["Ga", 0.1628, 0.8306, 0.5889], ["Ga", 0.9973, 0.997, 0.5903], ["Ga", 0.1653, 0.3321, 0.5924], ["Ga", 0.3319, 0.6662, 0.5928], ["Ga", 0.3297, 0.164, 0.5921], ["Ga", 0.494, 0.4951, 0.5901], ["Ga", 0.6622, 0.8294, 0.5898], ["Ga", 0.5005, 0.0005, 0.5888], ["Ga", 0.6651, 0.3324, 0.5913], ["Ga", 0.8277, 0.6615, 0.5896], ["Ga", 0.8336, 0.1668, 0.592], ["N", 0.167, 0.6653, 0.5772], ["N", 0.3314, 0.9992, 0.577], ["N", 0.1641, 0.1658, 0.5779], ["N", 0.328, 0.499, 0.5777], ["N", 0.4965, 0.8306, 0.5772], ["N", 0.4966, 0.3288, 0.5777], ["N", 0.6628, 0.6633, 0.5767], ["N", 0.8306, 0.9991, 0.5777], ["N", 0.669, 0.1674, 0.5772], ["N", 0.832, 0.4983, 0.5769], ["N", 0.9948, 0.83, 0.5767], ["N", 0.9992, 0.3327, 0.5783], ["Ga", 0.1673, 0.6662, 0.5362], ["Ga", 0.3332, 0.0006, 0.536], ["Ga", 0.1669, 0.1673, 0.5365], ["Ga", 0.3321, 0.5, 0.5366], ["Ga", 0.4989, 0.8322, 0.5361], ["Ga", 0.4995, 0.3324, 0.5364], ["Ga", 0.6661, 0.6661, 0.5358], ["Ga", 0.833, 0.0004, 0.5363], ["Ga", 0.6678, 0.1674, 0.5362], ["Ga", 0.8332, 0.4996, 0.536], ["Ga", 0.9991, 0.8329, 0.5357], ["Ga", 0.0002, 0.3331, 0.5367], ["N", 0.0, 0.5, 0.5225], ["N", 0.1667, 0.8333, 0.5225], ["N", 0.0, 0.0, 0.5225], ["N", 0.1667, 0.3333, 0.5225], ["N", 0.3333, 0.6667, 0.5225], ["N", 0.3333, 0.1667, 0.5225], ["N", 0.5, 0.5, 0.5225], ["N", 0.6667, 0.8333, 0.5225], ["N", 0.5, 0.0, 0.5225], ["N", 0.6667, 0.3333, 0.5225], ["N", 0.8333, 0.6667, 0.5225], ["N", 0.8333, 0.1667, 0.5225], ["Ga", 0.0, 0.5, 0.4813], ["Ga", 0.1667, 0.8333, 0.4813], ["Ga", 0.0, 0.0, 0.4813], ["Ga", 0.1667, 0.3333, 0.4813], ["Ga", 0.3333, 0.6667, 0.4813], ["Ga", 0.3333, 0.1667, 0.4813], ["Ga", 0.5, 0.5, 0.4813], ["Ga", 0.6667, 0.8333, 0.4813], ["Ga", 0.5, 0.0, 0.4813], ["Ga", 0.6667, 0.3333, 0.4813], ["Ga", 0.8333, 0.6667, 0.4813], ["Ga", 0.8333, 0.1667, 0.4813], ["N", 0.1667, 0.6667, 0.4678], ["N", 0.3333, 1.0, 0.4678], ["N", 0.1667, 0.1667, 0.4678], ["N", 0.3333, 0.5, 0.4678], ["N", 0.5, 0.8333, 0.4678], ["N", 0.5, 0.3333, 0.4678], ["N", 0.6667, 0.6667, 0.4678], ["N", 0.8333, 1.0, 0.4678], ["N", 0.6667, 0.1667, 0.4678], ["N", 0.8333, 0.5, 0.4678], ["N", 0.0, 0.8333, 0.4678], ["N", 1.0, 0.3333, 0.4678], ["Ga", 0.1667, 0.6667, 0.4266], ["Ga", 0.3333, 1.0, 0.4266], ["Ga", 0.1667, 0.1667, 0.4266], ["Ga", 0.3333, 0.5, 0.4266], ["Ga", 0.5, 0.8333, 0.4266], ["Ga", 0.5, 0.3333, 0.4266], ["Ga", 0.6667, 0.6667, 0.4266], ["Ga", 0.8333, 1.0, 0.4266], ["Ga", 0.6667, 0.1667, 0.4266], ["Ga", 0.8333, 0.5, 0.4266], ["Ga", 0.0, 0.8333, 0.4266], ["Ga", 1.0, 0.3333, 0.4266], ["N", 0.0, 0.5, 0.4132], ["N", 0.1667, 0.8333, 0.4132], ["N", 0.0, 0.0, 0.4132], ["N", 0.1667, 0.3333, 0.4132], ["N", 0.3333, 0.6667, 0.4132], ["N", 0.3333, 0.1667, 0.4132], ["N", 0.5, 0.5, 0.4132], ["N", 0.6667, 0.8333, 0.4132], ["N", 0.5, 0.0, 0.4132], ["N", 0.6667, 0.3333, 0.4132], ["N", 0.8333, 0.6667, 0.4132], ["N", 0.8333, 0.1667, 0.4132], ["Ga", 0.0, 0.5, 0.372], ["Ga", 0.1667, 0.8333, 0.372], ["Ga", 0.0, 0.0, 0.372], ["Ga", 0.1667, 0.3333, 0.372], ["Ga", 0.3333, 0.6667, 0.372], ["Ga", 0.3333, 0.1667, 0.372], ["Ga", 0.5, 0.5, 0.372], ["Ga", 0.6667, 0.8333, 0.372], ["Ga", 0.5, 0.0, 0.372], ["Ga", 0.6667, 0.3333, 0.372], ["Ga", 0.8333, 0.6667, 0.372], ["Ga", 0.8333, 0.1667, 0.372], ["N", 0.1667, 0.6667, 0.3585], ["N", 0.3333, 1.0, 0.3585], ["N", 0.1667, 0.1667, 0.3585], ["N", 0.3333, 0.5, 0.3585], ["N", 0.5, 0.8333, 0.3585], ["N", 0.5, 0.3333, 0.3585], ["N", 0.6667, 0.6667, 0.3585], ["N", 0.8333, 1.0, 0.3585], ["N", 0.6667, 0.1667, 0.3585], ["N", 0.8333, 0.5, 0.3585], ["N", 0.0, 0.8333, 0.3585], ["N", 1.0, 0.3333, 0.3585], ["H", 0.3333, 1.0, 0.337], ["H", 0.1667, 0.1667, 0.337], ["H", 0.3333, 0.5, 0.337], ["H", 0.5, 0.8333, 0.337], ["H", 0.6667, 0.6667, 0.337], ["H", 0.6667, 0.1667, 0.337], ["H", 0.8333, 0.5, 0.337], ["H", 0.0, 0.8333, 0.337], ["H", 1.0, 0.3333, 0.337], ["Ga", 0.0071, 0.512, 0.9986], ["Ga", 0.1684, 0.8396, 0.9995], ["Ga", 0.9946, 0.9939, 0.9965], ["Ga", 0.1738, 0.3279, 0.9974], ["Ga", 0.3349, 0.6644, 0.0008], ["Ga", 0.3351, 0.1701, 0.0082], ["Ga", 0.5037, 0.5062, 0.9994], ["Ga", 0.6661, 0.8394, 0.0005], ["Ga", 0.5033, 0.003, 0.0002], ["Ga", 0.6767, 0.3351, 0.999], ["Ga", 0.833, 0.6657, 0.9991], ["Ga", 0.8407, 0.1721, 0.9981], ["N", 0.1728, 0.6749, 0.0134], ["N", 0.3366, 0.0033, 0.0143], ["N", 0.162, 0.1596, 0.0138], ["N", 0.3346, 0.497, 0.0134], ["N", 0.4979, 0.8342, 0.0142], ["N", 0.5063, 0.3376, 0.0125], ["N", 0.6683, 0.6712, 0.0134], ["N", 0.838, 0.005, 0.0127], ["N", 0.6719, 0.1682, 0.0133], ["N", 0.8365, 0.5019, 0.0138], ["N", 0.0001, 0.8338, 0.0129], ["N", 0.0101, 0.3407, 0.0111], ["Ga", 0.1671, 0.6675, 0.0543], ["Ga", 0.3336, 0.9979, 0.0555], ["Ga", 0.1628, 0.1654, 0.0551], ["Ga", 0.3331, 0.4993, 0.0543], ["Ga", 0.4997, 0.8331, 0.0547], ["Ga", 0.5036, 0.3365, 0.055], ["Ga", 0.6675, 0.6679, 0.0542], ["Ga", 0.8344, 0.0011, 0.0538], ["Ga", 0.668, 0.167, 0.0541], ["Ga", 0.8344, 0.5009, 0.0543], ["Ga", 0.9996, 0.8336, 0.0538], ["Ga", 0.0015, 0.3348, 0.0531], ["N", 0.0, 0.5, 0.0681], ["N", 0.1667, 0.8333, 0.0681], ["N", 0.0, 0.0, 0.0681], ["N", 0.1667, 0.3333, 0.0681], ["N", 0.3333, 0.6667, 0.0681], ["N", 0.3333, 0.1667, 0.0681], ["N", 0.5, 0.5, 0.0681], ["N", 0.6667, 0.8333, 0.0681], ["N", 0.5, 0.0, 0.0681], ["N", 0.6667, 0.3333, 0.0681], ["N", 0.8333, 0.6667, 0.0681], ["N", 0.8333, 0.1667, 0.0681], ["Ga", 0.0, 0.5, 0.1093], ["Ga", 0.1667, 0.8333, 0.1093], ["Ga", 0.0, 0.0, 0.1093], ["Ga", 0.1667, 0.3333, 0.1093], ["Ga", 0.3333, 0.6667, 0.1093], ["Ga", 0.3333, 0.1667, 0.1093], ["Ga", 0.5, 0.5, 0.1093], ["Ga", 0.6667, 0.8333, 0.1093], ["Ga", 0.5, 0.0, 0.1093], ["Ga", 0.6667, 0.3333, 0.1093], ["Ga", 0.8333, 0.6667, 0.1093], ["Ga", 0.8333, 0.1667, 0.1093], ["N", 0.1667, 0.6667, 0.1228], ["N", 0.3333, 1.0, 0.1228], ["N", 0.1667, 0.1667, 0.1228], ["N", 0.3333, 0.5, 0.1228], ["N", 0.5, 0.8333, 0.1228], ["N", 0.5, 0.3333, 0.1228], ["N", 0.6667, 0.6667, 0.1228], ["N", 0.8333, 1.0, 0.1228], ["N", 0.6667, 0.1667, 0.1228], ["N", 0.8333, 0.5, 0.1228], ["N", 0.0, 0.8333, 0.1228], ["N", 1.0, 0.3333, 0.1228], ["Ga", 0.1667, 0.6667, 0.164], ["Ga", 0.3333, 1.0, 0.164], ["Ga", 0.1667, 0.1667, 0.164], ["Ga", 0.3333, 0.5, 0.164], ["Ga", 0.5, 0.8333, 0.164], ["Ga", 0.5, 0.3333, 0.164], ["Ga", 0.6667, 0.6667, 0.164], ["Ga", 0.8333, 1.0, 0.164], ["Ga", 0.6667, 0.1667, 0.164], ["Ga", 0.8333, 0.5, 0.164], ["Ga", 0.0, 0.8333, 0.164], ["Ga", 1.0, 0.3333, 0.164], ["N", 0.0, 0.5, 0.1775], ["N", 0.1667, 0.8333, 0.1775], ["N", 0.0, 0.0, 0.1775], ["N", 0.1667, 0.3333, 0.1775], ["N", 0.3333, 0.6667, 0.1775], ["N", 0.3333, 0.1667, 0.1775], ["N", 0.5, 0.5, 0.1775], ["N", 0.6667, 0.8333, 0.1775], ["N", 0.5, 0.0, 0.1775], ["N", 0.6667, 0.3333, 0.1775], ["N", 0.8333, 0.6667, 0.1775], ["N", 0.8333, 0.1667, 0.1775], ["Ga", 0.0, 0.5, 0.2187], ["Ga", 0.1667, 0.8333, 0.2187], ["Ga", 0.0, 0.0, 0.2187], ["Ga", 0.1667, 0.3333, 0.2187], ["Ga", 0.3333, 0.6667, 0.2187], ["Ga", 0.3333, 0.1667, 0.2187], ["Ga", 0.5, 0.5, 0.2187], ["Ga", 0.6667, 0.8333, 0.2187], ["Ga", 0.5, 0.0, 0.2187], ["Ga", 0.6667, 0.3333, 0.2187], ["Ga", 0.8333, 0.6667, 0.2187], ["Ga", 0.8333, 0.1667, 0.2187], ["N", 0.1667, 0.6667, 0.2322], ["N", 0.3333, 1.0, 0.2322], ["N", 0.1667, 0.1667, 0.2322], ["N", 0.3333, 0.5, 0.2322], ["N", 0.5, 0.8333, 0.2322], ["N", 0.5, 0.3333, 0.2322], ["N", 0.6667, 0.6667, 0.2322], ["N", 0.8333, 1.0, 0.2322], ["N", 0.6667, 0.1667, 0.2322], ["N", 0.8333, 0.5, 0.2322], ["N", 0.0, 0.8333, 0.2322], ["N", 1.0, 0.3333, 0.2322], ["H", 0.3333, 1.0, 0.2536], ["H", 0.1667, 0.1667, 0.2536], ["H", 0.3333, 0.5, 0.2536], ["H", 0.5, 0.8333, 0.2536], ["H", 0.6667, 0.6667, 0.2536], ["H", 0.6667, 0.1667, 0.2536], ["H", 0.8333, 0.5, 0.2536], ["H", 0.0, 0.8333, 0.2536], ["H", 1.0, 0.3333, 0.2536], ["O", 0.1619, 0.3286, 0.6323], ["O", 0.3067, 0.3201, 0.6836], ["O", 0.6102, 0.4524, 0.873], ["O", 0.0442, 0.8214, 0.8534], ["O", 0.0975, 0.4141, 0.9134], ["Dy", 0.1539, 0.6812, 0.6609], ["O", 0.1703, 0.4024, 0.7468], ["O", 0.7758, 0.1743, 0.7261], ["O", 0.1955, 0.6522, 0.7872], ["O", 0.8443, 0.1892, 0.9596], ["O", 0.3269, 0.6438, 0.9619], ["Dy", 0.2938, 0.8684, 0.8741], ["O", 0.3035, 0.1381, 0.6307], ["O", 0.656, 0.2338, 0.8423], ["Dy", 0.228, 0.2409, 0.7245], ["O", 0.6606, 0.1334, 0.7899], ["Zn", 0.3593, 0.5223, 0.7588], ["Dy", 0.0003, 0.3739, 0.7143], ["Dy", 0.8848, 0.3767, 0.9346], ["O", 0.7136, 0.7408, 0.8504], ["Dy", 0.3441, 0.4978, 0.6604], ["O", 0.3533, 0.1528, 0.7451], ["O", 0.1958, 0.9542, 0.9038], ["O", 0.5125, 0.5131, 0.9602], ["O", 0.0771, 0.7644, 0.7429], ["O", 0.7755, 0.9201, 0.7935], ["Zn", 0.6089, 0.548, 0.7152], ["O", 0.0038, 0.5095, 0.6298], ["Dy", 0.1427, 0.0385, 0.8638], ["Zn", 0.8499, 0.9183, 0.8373], ["O", 0.5508, 0.3138, 0.7958], ["O", 0.8152, 0.6491, 0.6295], ["Zn", 0.9788, 0.8162, 0.6456], ["Dy", 0.3287, 0.8151, 0.9397], ["O", 0.3396, 0.8779, 0.6739], ["Zn", 0.833, 0.4936, 0.6488], ["Zn", 0.7878, 0.1981, 0.8645], ["O", 0.8485, 0.3677, 0.6799], ["O", 0.4833, 0.4985, 0.6279], ["Dy", 0.3679, 0.6971, 0.8182], ["O", 0.1749, 0.033, 0.6975], ["O", 0.0049, 0.9915, 0.9576], ["O", 0.4419, 0.4347, 0.7382], ["Zn", 0.5494, 0.3713, 0.9461], ["Zn", 0.5019, 0.5341, 0.8702], ["O", 0.8249, 0.6712, 0.9611], ["O", 0.2248, 0.2986, 0.9617], ["O", 0.7346, 0.9186, 0.9095], ["Zn", 0.0887, 0.475, 0.7727], ["Zn", 0.9747, 0.0367, 0.787], ["Dy", 0.3676, 0.0174, 0.71], ["Dy", 0.151, 0.1454, 0.6598], ["Dy", 0.4647, 0.0985, 0.8152], ["Dy", 0.765, 0.3794, 0.806], ["O", 0.4816, 0.9089, 0.8331], ["Zn", 0.8956, 0.587, 0.753], ["O", 0.6559, 0.8581, 0.9628], ["O", 0.0847, 0.1212, 0.901], ["O", 0.6811, 0.3332, 0.6295], ["Dy", 0.0587, 0.5285, 0.8742], ["O", 0.2505, 0.9318, 0.7956], ["O", 0.1841, 0.7049, 0.9053], ["Dy", 0.6987, 0.7131, 0.7779], ["O", 0.8417, 0.6327, 0.7892], ["O", 0.7072, 0.4603, 0.733], ["O", 0.4098, 0.6161, 0.854], ["Dy", 0.3096, 0.4823, 0.9344], ["O", 0.473, 0.9131, 0.9019], ["O", 0.5056, 0.0089, 0.6278], ["O", 0.9862, 0.3155, 0.8583], ["Dy", 0.678, 0.7128, 0.9367], ["Dy", 0.0032, 0.7219, 0.9321], ["Dy", 0.9802, 0.8527, 0.7137], ["O", 0.6507, 0.962, 0.6778], ["O", 0.4896, 0.0005, 0.9619], ["Dy", 0.8245, 0.6386, 0.8695], ["O", 0.198, 0.6922, 0.8439], ["Zn", 0.8146, 0.9803, 0.6467], ["O", 0.5651, 0.6257, 0.682], ["O", 0.0294, 0.2132, 0.6963], ["O", 0.8665, 0.7725, 0.9073], ["Zn", 0.6806, 0.0092, 0.8148], ["O", 0.3612, 0.0936, 0.856], ["O", 0.0116, 0.5548, 0.9612], ["O", 0.8733, 0.9292, 0.6836], ["O", 0.4199, 0.2551, 0.9192], ["O", 0.6885, 0.3403, 0.9602], ["O", 0.9833, 0.9814, 0.6296], ["Zn", 0.327, 0.9882, 0.6428], ["Zn", 0.8351, 0.073, 0.7016], ["Zn", 0.2605, 0.8107, 0.7619], ["O", 0.906, 0.5322, 0.8384], ["Zn", 0.7069, 0.3111, 0.7129], ["O", 0.0538, 0.0414, 0.7518], ["Dy", 0.0569, 0.7237, 0.815], ["O", 0.984, 0.7166, 0.6788], ["O", 0.436, 0.9261, 0.7434], ["Dy", 0.6648, 0.0357, 0.935], ["Zn", 0.6263, 0.0655, 0.7525], ["O", 0.1504, 0.8271, 0.6276], ["O", 0.5453, 0.1853, 0.6921], ["Zn", 0.6497, 0.6476, 0.644], ["O", 0.6535, 0.8209, 0.6291], ["Dy", 0.5875, 0.828, 0.8748], ["Dy", 0.5506, 0.2435, 0.8834], ["Zn", 0.6744, 0.8113, 0.6973], ["Zn", 0.9193, 0.9675, 0.9198], ["O", 0.7397, 0.7484, 0.7319], ["Dy", 0.2149, 0.096, 0.9369], ["O", 0.1874, 0.8757, 0.9608], ["O", 0.0362, 0.0476, 0.8244], ["Zn", 0.5174, 0.3314, 0.7581], ["O", 0.4801, 0.6473, 0.7843], ["O", 0.4978, 0.6215, 0.9073], ["O", 0.7212, 0.214, 0.9032], ["O", 0.3337, 0.6761, 0.6327], ["O", 0.7553, 0.017, 0.8517], ["O", 0.8993, 0.5344, 0.9018], ["Dy", 0.663, 0.1697, 0.6573], ["Zn", 0.1995, 0.0175, 0.7681], ["Zn", 0.495, 0.8476, 0.6494], ["Zn", 0.0087, 0.3518, 0.6491], ["Zn", 0.0459, 0.2578, 0.8895], ["O", 0.9067, 0.4197, 0.763], ["O", 0.1527, 0.5019, 0.6812], ["O", 0.8455, 0.1669, 0.6324]]}, "definitions": "The barrier for holes is the channel's valence edge less the insulator's, and that for electrons is the insulator's conduction edge less the channel's. By our own rule, the glass's valence edge passes over one filled level for every 20 anions, which in oxides usually puts it 0.2 to 0.7 eV under the highest, and with nitrogen can put it further. Its conduction edge passes over up to as many empty levels that are spread over fewer than ten atoms.", "run_times": ["r²SCAN and HSE06 on the channel's crystal in our DFT code (4 atoms): 11 s on 16 vCPUs (Intel Xeon).", "melt, quench and vibrations of the glass with PET-MAD, 6 runs (117 atoms): 1,708 to 1,811 s each on 4 vCPUs (AMD EPYC).", "r²SCAN relaxation of the glass in our DFT code, 6 runs (117 atoms): 115 to 1,409 s each on 16 vCPUs (AMD EPYC).", "levels of the glass in our DFT code, once with HSE06 and twice with dielectric-dependent PBE0, 6 runs (117 atoms): 348 to 911 s each on 16 vCPUs (AMD EPYC, Intel Xeon).", "melt and quench of the insulator on the channel with PET-MAD, 10 runs (294 atoms): 773 to 1,813 s each on 16 vCPUs (AMD EPYC, Intel Xeon).", "r²SCAN relaxation of the stack in our DFT code, 10 runs (384 atoms): 349 to 918 s each on 16 vCPUs (AMD EPYC)."]}